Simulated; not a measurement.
{"formula": "C4H6F4Li2N2O11S4", "space_group": "P-1", "property": "relaxed structure and formation energy", "method": {"name": "r²SCAN+rVV10", "program": "dft", "known_error": "On molecular and organic crystals with hydrogen in our tests, none with a Hubbard U, it put 14 formation energies 0.1 eV per atom below their measured enthalpies, and made volumes 5% too small, on average. Its competing phases and elements may have used any of our builds. Put on one zero, their energies agreed within 0.13 meV per atom in nine of ten, but about one magnetic run in fifty ended in another state."}, "notes": ["The hull is built from a list of measured and predicted phases of these elements, in the same method. Most of those were relaxed by a learned potential and then loosely by DFT, which in a few left the potential's cell as it was.", "An organic compound can lie far above the hull and still keep, since its bonds change only over high barriers.", "The groups are judged by their atoms' distances, and leave out bonds to metals.", "A label such as Li1 counts that element's sites, in the structure's order.", "Our list of phases has no other structure of this formula, so none was compared.", "The gap in r²SCAN+rVV10 is typically 20 to 30% too narrow, by our tests."], "caution": "Some of these results are doubtful; see the notes after them.", "values": {"formation_energy_eV_per_atom": -1.099, "energy_above_hull_meV_per_atom": 274, "cohesive_energy_eV_per_atom": 4.28, "band_gap_eV": 3.91, "gap_is_direct": true, "least_direct_gap_eV": 3.91, "density_g_per_cm3": 2.02, "volume_Å3_per_atom": 11.85, "magnetic_order": "none", "covalent_groups_of_non_metals_per_formula_unit": {"C4H6O3": 1, "S2NO4F2": 2}, "dimensions_of_bonding": 1, "is_polar": false, "nearest_neighbours_Å": {"C–H": 1.08, "C–O": 1.21, "S–O": 1.42, "N–S": 1.56, "S–F": 1.58, "Li–O": 1.9}, "neighbours": {"Li1": "4 O (1 at 1.90, 1 at 1.93 and 2 at 1.95 Å) [LiO₄ tetrahedron, angles 101 to 122°]", "Li2": "5 O (4 at 1.94 to 2.04 and 1 at 2.30 Å) [LiO₅ trigonal bipyramid]", "C1": "3 H at 1.09 Å and 1 C at 1.48 Å", "C2": "1 O at 1.22 Å and 2 C at 1.48 and 1.54 Å", "C3": "2 O at 1.21 and 1.31 Å (126° apart) and 1 C at 1.54 Å", "C4": "3 H (1 at 1.08 and 2 at 1.09 Å) and 1 O at 1.45 Å", "N1 and N2": "2 S at 1.56 to 1.58 Å (122 to 123° apart)", "H1, H2, H3, H4, H5 and H6": "1 C at 1.08 to 1.09 Å", "S1, S2, S3 and S4": "2 O at 1.42 to 1.43 Å, 1 N at 1.56 to 1.58 Å and 1 F at 1.58 to 1.59 Å", "O1 and O6": "1 S at 1.42 Å", "O2, O4, O5, O7, O9 and O11": "1 S at 1.43 Å and 1 Li at 1.90 to 2.04 Å", "O3": "1 C at 1.22 Å and 2 Li at 1.95 and 2.30 Å", "O8": "2 C at 1.31 and 1.45 Å (115° apart)", "O10": "1 C at 1.21 Å and 1 Li at 1.94 Å", "F1, F2, F3 and F4": "1 S at 1.58 to 1.59 Å"}, "shortest_distances_of_other_pairs_Å": {"Li–Li": 3.54}, "lowest_mixture_of_other_formulas": [{"formula": "CO2", "space_group": "Pa-3", "share_of_atoms": 0.364, "formation_energy_eV_per_atom": -1.384, "structure_is_from": "the Materials Project"}, {"formula": "LiHF2", "space_group": "R-3m", "share_of_atoms": 0.242, "formation_energy_eV_per_atom": -2.488, "structure_is_from": "the Materials Project"}, {"formula": "(NH4)3(HSO4)(SO4)", "space_group": "P-1", "share_of_atoms": 0.181, "formation_energy_eV_per_atom": -0.974}, {"formula": "S", "share_of_atoms": 0.099}, {"formula": "NH4(H2SO4)(HSO4)", "space_group": "P2_1/c", "share_of_atoms": 0.08, "formation_energy_eV_per_atom": -1.121, "structure_is_from": "the Materials Project"}, {"formula": "N2", "space_group": "P4_2/mnm", "share_of_atoms": 0.035, "formation_energy_eV_per_atom": -0.047, "structure_is_from": "the Materials Project"}], "energy_above_that_mixture_meV_per_atom": 274}, "measured": ["Measured at 223 K: a = 7.362 Å, b = 9.603 Å, c = 13.079 Å, α = 76.51°, β = 76.56° and γ = 71.94° (Kondou et al., Physical chemistry chemical physics : PCCP, 2019; COD 7234975). The relaxed volume is 7.1% smaller. In the measured cell, the relaxed fractional coordinates put the farthest atom 0.54 Å from its measured place. One S atom's 2 nearest O in the measured crystal lie at a mean of 1.38 Å, and in the relaxed one the same atoms lie at a mean of 1.43 Å. One S atom's nearest F in the measured crystal lies at 1.55 Å, and in the relaxed one those two lie 1.59 Å apart. Either the calculation or the measurement may be at fault, since published coordinates are often much less sure than the cell.", "Measured: volume 12.76 Å³/atom (223 K, diffraction)."], "structure": {"cell": {"a": 7.267, "b": 9.204, "c": 12.681, "alpha": 77.43, "beta": 77.21, "gamma": 73.43}, "sites": [["Li", "2i", 0.0227, 0.5022, 0.3267], ["Li", "2i", 0.3714, 0.4198, 0.8151], ["C", "2i", 0.0577, 0.8658, 0.6526], ["C", "2i", 0.1735, 0.7224, 0.7085], ["C", "2i", 0.3379, 0.729, 0.7642], ["C", "2i", 0.4852, 0.1226, 0.1934], ["N", "2i", 0.14, 0.7555, 0.0115], ["N", "2i", 0.5022, 0.3201, 0.484], ["H", "2i", 0.0175, 0.0599, 0.2865], ["H", "2i", 0.0461, 0.1583, 0.3868], ["H", "2i", 0.154, 0.9279, 0.5934], ["H", "2i", 0.3463, 0.1868, 0.2328], ["H", "2i", 0.488, 0.8284, 0.893], ["H", "2i", 0.4917, 0.0012, 0.2049], ["S", "2i", 0.0739, 0.2484, 0.9906], ["S", "2i", 0.2254, 0.7234, 0.1192], ["S", "2i", 0.291, 0.2979, 0.5021], ["S", "2i", 0.3822, 0.7103, 0.4184], ["O", "2i", 0.0964, 0.2311, 0.1016], ["O", "2i", 0.1641, 0.6092, 0.2051], ["O", "2i", 0.1505, 0.5943, 0.7162], ["O", "2i", 0.1637, 0.3404, 0.5997], ["O", "2i", 0.1457, 0.365, 0.911], ["O", "2i", 0.2076, 0.6607, 0.4588], ["O", "2i", 0.2213, 0.3484, 0.3999], ["O", "2i", 0.3608, 0.8679, 0.754], ["O", "2i", 0.4292, 0.7163, 0.0908], ["O", "2i", 0.4332, 0.6126, 0.8117], ["O", "2i", 0.5031, 0.3257, 0.6841], ["F", "2i", 0.1328, 0.8783, 0.1678], ["F", "2i", 0.201, 0.0932, 0.9505], ["F", "2i", 0.3251, 0.1175, 0.5207], ["F", "2i", 0.3135, 0.8926, 0.3957]], "relaxed_in": "r²SCAN+rVV10", "before_relaxation": {"source": "a measured one from the Crystallography Open Database", "space_group": "P-1", "cell": {"a": 7.362, "b": 9.603, "c": 13.079, "alpha": 76.51, "beta": 76.56, "gamma": 71.94}, "sites": [["Li", "2i", 0.0182, 0.4942, 0.3317], ["Li", "2i", 0.3947, 0.3995, 0.8113], ["C", "2i", 0.0542, 0.8622, 0.6648], ["C", "2i", 0.167, 0.7174, 0.7152], ["C", "2i", 0.3302, 0.7097, 0.7732], ["C", "2i", 0.4921, 0.1595, 0.1774], ["N", "2i", 0.1162, 0.7555, 0.0254], ["N", "2i", 0.4994, 0.3057, 0.486], ["H", "2i", 0.018, 0.0783, 0.2807], ["H", "2i", 0.036, 0.1533, 0.372], ["H", "2i", 0.1416, 0.9137, 0.6145], ["H", "2i", 0.3699, 0.223, 0.207], ["H", "2i", 0.476, 0.804, 0.8984], ["H", "2i", 0.481, 0.059, 0.188], ["S", "2i", 0.0908, 0.2439, 0.9834], ["S", "2i", 0.1884, 0.7226, 0.1329], ["S", "2i", 0.2852, 0.303, 0.5], ["S", "2i", 0.3946, 0.7204, 0.4171], ["O", "2i", 0.1, 0.2418, 0.0878], ["O", "2i", 0.1406, 0.6025, 0.2084], ["O", "2i", 0.1422, 0.598, 0.7165], ["O", "2i", 0.1559, 0.3619, 0.5867], ["O", "2i", 0.1882, 0.3223, 0.8983], ["O", "2i", 0.2166, 0.6858, 0.4558], ["O", "2i", 0.2289, 0.3467, 0.3983], ["O", "2i", 0.3549, 0.8402, 0.7687], ["O", "2i", 0.3839, 0.728, 0.1122], ["O", "2i", 0.4208, 0.593, 0.8166], ["O", "2i", 0.489, 0.3325, 0.6743], ["F", "2i", 0.0702, 0.8602, 0.1857], ["F", "2i", 0.2072, 0.0814, 0.9697], ["F", "2i", 0.2968, 0.1351, 0.5288], ["F", "2i", 0.3412, 0.8915, 0.3843]]}}, "notes_on_the_results": {"notes": ["DFT reaches this structure both by itself and after a learned potential has taken the relaxation's first steps. No distortion of lower symmetry was looked for, except any that an order of spins or orbitals brings, so the crystal may be unstable against one.", "The crystal's relaxation moved far from the starting structure.", "Its volume ends 7% smaller than in the measured structure from which it began. The calculation leaves out thermal and zero-point expansion.", "Through its 4 O, Li1 shares corners with 1 Li (Li–O–Li 112°) and 3 S. Through its 5 O, Li2 shares corners with 1 Li (Li–O–Li 112°) and 3 S. Through their 1 N, 2 O and 1 F, S1 and S4 each share corners with 1 Li and 1 S (S–N–S 122 to 123°). Through their 1 N, 2 O and 1 F, S2 and S3 each share corners with 2 Li and 1 S (S–N–S 122 to 123°). That count leaves out C.", "The strongest bonds, judged by their lengths, form chains, and the shortest contact between those is H–F at 2.34 Å. Between atoms other than H it is C–O at 2.78 Å.", "The formation energy is relative to bcc Li, graphite, N₂ molecules, H₂ molecules, orthorhombic S₈, O₂ molecules and F₂ molecules.", "No moments survive from a start with parallel spins.", "The band gap is direct, at the zone-boundary point k = (0, 0, 0.5). The valence bands are as high at the zone-boundary point k = (0, 0.5, 0), to within 0.01 eV. Here k is in the reciprocal axes of the conventional cell."]}, "run_times": {"relaxation_and_ground_state": ["The learned potential PET-MAD, first guess at the structure, which DFT may not use (66 atoms): 52 s on 4 vCPUs (AMD EPYC).", "r²SCAN+rVV10 single point, 2 runs (66 atoms, 12 k-points, spin-polarised): 20 to 29 s each on 16 vCPUs (AMD EPYC).", "r²SCAN+rVV10 relaxation, 4 runs (66 atoms): from 16 s (18 k-points, 2 steps) to 70 s (12 k-points, 16 steps) on 16 vCPUs (AMD EPYC), summing to 2.6 min.", "r²SCAN+rVV10 single point with band energies, 2 runs (66 atoms, 18 k-points): 19 s (bands at 22 k-points) and 36 s (bands at 66 k-points) on 16 vCPUs (AMD EPYC).", "Together these used 73 vCPU-minutes."]}}